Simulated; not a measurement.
{"formula": "CsNaPtBr6", "space_group": "P312", "property": "Bader charges", "method": {"name": "r²SCAN+rVV10, with Bader's analysis of the density", "program": "our DFT code", "known_error": "In our tests on over 100 crystals, our DFT code's and VASP's mean charges of an element differed by 0.01 e in the median, and by about 0.3 e at most, in perchlorates, where our DFT code's match a calculation with all the electrons."}, "notes": ["A Bader charge is not an oxidation state: in a salt it's usually smaller, and in an alloy it also counts how the atoms share the space.", "Our own script averages the atoms' charges, and gives any maximum of the density on a bond between two like atoms of a non-metal or metalloid to those atoms.", "The values leave out spin–orbit coupling.", "The remaining notes are on the crystal's structure and ground state.", "In our tests on compounds of Rh, Ir, Pd, Pt or Au with oxygen or a halogen, the gap in r²SCAN+rVV10 was typically 30 to 50% narrower than HSE06's, which may itself be too wide.", "With spin–orbit coupling a gap in r²SCAN+rVV10 is usually too narrow, so it needn't be nearer the real one than the gap without."], "values": {"mean_charges_e": {"Cs": 0.88, "Na": 0.86, "Pt": 0.71, "Br": -0.41}, "mean_basin_volumes_Å3": {"Cs": 39.6, "Na": 9.3, "Pt": 16.1, "Br": 38.7}}, "structure": {"cell": {"a": 7.036, "c": 7.825}, "sites": [["Cs", "1a", 0, 0, 0], ["Na", "1d", "1/3", "2/3", 0.5], ["Pt", "1f", "2/3", "1/3", 0.5], ["Br", "6l", 0.3835, 0.0438, 0.6855]], "relaxed_in": "r²SCAN+rVV10", "starting_structure": "a calculated one from the Alexandria database"}, "ground_state": {"method": "r²SCAN+rVV10", "program": "our DFT code", "energy_above_hull_meV_per_atom": 105, "magnetic_order": "none"}, "notes_on_the_results": {"notes": ["The basins leave out 11% of the cell, where the density is under 0.001 electrons per bohr³."]}, "run_times": {"this_property": ["Our DFT code, r²SCAN+rVV10 single point with Bader charges (9 atoms, 150 k-points): 36 s on 4 vCPUs (Intel Xeon)."]}}